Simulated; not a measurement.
{"film": "amorphous In–Ga–Zn oxide (In:Ga:Zn = 2:1:2)", "defect": "an oxygen vacancy", "method": "Plane-wave PAW DFT in VASP 6.6.1, with the potentials In_d, Ga_d_GW, Zn, O and H, at 450 eV, in a periodic amorphous cell of about 72 metal atoms, made self-consistent at the one k-point (¼, ¼, ¼). Each run begins with a rough one in PBEsol, which in a charged cell gives a BRMIX warning, as it starts from neutral atoms. Every run is a single point at a structure that r²SCAN relaxed in our DFT code, in a cell that a learned potential had quenched. A defect's structure is a minimum from a search about one site. It needn't be the lowest there, nor its charge the stable one. The cell has one defect for about 100 O, and a uniform background cancels any charge. Its O are matched to the perfect film's by the least movement, which also names any vacant site, and a distance from the defect is from the nearest of that site and its H. r²SCAN and LAK are meta-GGAs, and HSE06 is a screened hybrid. A quadrupole coupling, as NMR sees it, is C_Q = eQV_zz/h, where V_zz is the largest principal value in size of the electric field gradient at the nucleus, with the atoms at rest and no spin. η is that tensor's asymmetry, from 0 to 1, and near 1 the sign of C_Q means little. Q is 2.85783 for ²H, −25.58 for ¹⁷O, 772 for ¹¹⁵In, 107 for ⁷¹Ga and 122 for ⁶⁷Zn, in mb (Pyykkö, Mol. Phys. 116, 1328, 2018), the last good to 8%. The cores are frozen, so their polarisation is left out. The atoms described are any H, any hydroxyl's O, the nearest metal to any H on metal and, where electrons are trapped, the nearby metal or pair of metals whose spheres gain most s electrons in r²SCAN. Beside an H, those must also match the metals that hold the electrons in our DFT code. If that leaves no O or no metal, the most changed one is added, which is that within 4 Å whose 1s level the defect moves most, up or down. In, Ga and Zn count as bonded to O within 2.65, 2.35 and 2.5 Å, and to H within 2.45, 2.2 and 2.25, and H to O within 1.3.", "film's_making": "The film is modelled by 7 cubic, periodic and stoichiometric cells of 161 atoms, with no surface and no hydrogen of their own. A learned potential cooled each from a melt, at 10 K/ps from 1,900 to 700 K, at no pressure. 1 more of this film's cells was dropped for beginning to crystallise. r²SCAN relaxed the cells to zero pressure, though a cube keeps a shear stress of about 1 GPa, and aged them: it put a vacancy (neutral, and +2) or a proton at each O, or a hydride beside each metal atom, relaxed, undid that and relaxed again, and kept any form that was over 0.04 eV lower with no O–O or metal–metal bond. A wider search can still find lower ones. A sputtered or ALD film isn't made so, and its structure may differ.", "known_errors": "Against PySCF's r²SCAN with all electrons in 11 small molecules, the gradients at In, Ga and Zn were on average 10 to 12% too small with the usual potentials, and 2 to 4% with semicore ones, which free the next s and p shells. With either they were about 4% too small at O, and 3% too large at H. In four cells of amorphous InGaZnO₄, semicore potentials raised In's by 10%, Ga's by 9% and Zn's by 4%. No value here is corrected for that. In five defects' cells with the usual potentials, a cutoff of 600 eV or four k-points moved an element's in r²SCAN by under 1% on average. No larger cell was tried, and no second code has repeated a film.", "lab_check": "Against seven measured couplings of Zn, Ga and O in crystalline oxides and hydroxides, r²SCAN's median miss was 20%, which misses our bar of 15%, LAK's 20% and HSE06's 18%. r²SCAN's were 20 to 26% too small at three Ga, 43% at the one Zn, and up to 17% too large at three O. With semicore potentials, which we tried afterwards, its median miss was 18%. We found none at In or H, or in a film.", "series": "Quadrupole couplings: oxygen vacancies in amorphous In–Ga–Zn oxide (In:Ga:Zn = 2:1:2)", "cell": {"name": "cell 1, site 93", "atoms_with_no_defect": "In28 Ga14 Zn28 O91", "side_Å": 12.74, "film's_density_g/cm³": 6.03}, "charge": "+2", "metals_about_the_vacant_site_in_the_perfect_film": "InGaZn", "atoms_within_4_Å_of_the_defect_or_described_below,_by_their_numbers_in_this_cell,_xyz_in_Å": "the vacant site: 0.00 0.00 0.00; Zn 44: -2.08 -0.26 -0.85; O 140: -1.35 1.36 -1.62; O 157: -2.19 -1.29 0.82; Ga 40: 1.64 -2.13 -0.22; O 98: 2.67 -0.81 0.48; O 96: 0.56 2.87 0.58; O 74: 1.48 -1.62 -2.02; O 138: 0.69 -0.06 2.91; In 22: -0.86 1.20 2.62; In 6: 0.42 2.69 -1.55; O 112: 0.28 -3.15 0.43; O 72: -1.67 -1.71 -2.21; O 130: -2.38 1.90 1.37; Ga 39: -0.06 -1.46 -3.06; Zn 66: -2.10 2.75 -0.34; O 139: 1.98 1.77 -2.50; In 11: -1.80 -3.20 0.03; In 3: 2.77 -0.12 2.50; Zn 50: 2.58 0.02 -2.85", "about_this_form": ["The perfect film here is a lower form of the cell, to which the search for this defect led."], "nuclei": [{"nucleus": "¹⁷O of atom 96", "is": "the most changed O within 4 Å", "neighbours_(and_how_many_O_each_metal_has)": "Zn at 1.90 Å (4 O), Zn at 2.05 Å (4 O), In at 2.14 Å (6 O)", "from_the_defect_Å": 2.98, "in_the_perfect_film": "Zn at 1.93 Å (4 O), In at 2.07 Å (4 O), Zn at 2.14 Å (5 O), In at 2.55 Å (5 O)", "moved_from_there_Å": 0.26, "in_the_perfect_film_in_r²SCAN": {"C_Q_MHz": -2.91, "η": 0.47}, "C_Q_MHz": {"r²SCAN": -3.07, "LAK": -2.79, "HSE06": -3.29}, "η": {"r²SCAN": 0.67, "LAK": 0.76, "HSE06": 0.64}}, {"nucleus": "⁶⁷Zn of atom 44", "is": "the most changed metal within 4 Å", "neighbours": "O at 1.93, 1.96, 2.03 and 2.06 Å; nearest metal Zn at 2.97 Å", "from_the_defect_Å": 2.26, "in_the_perfect_film": "O at 2.00, 2.05, 2.07, 2.07 and 2.17 Å; nearest metal Zn at 2.97 Å", "moved_from_there_Å": 0.19, "in_the_perfect_film_in_r²SCAN": {"C_Q_MHz": 16.4, "η": 0.7}, "C_Q_MHz": {"r²SCAN": -20.6, "LAK": -20.9, "HSE06": -21.7}, "η": {"r²SCAN": 0.47, "LAK": 0.47, "HSE06": 0.46}}], "other_atoms_within_4_Å": {"columns": "the atom (and its neighbours), its distance from the defect in Å, C_Q in MHz in the perfect film in r²SCAN, the same here in r²SCAN, LAK and HSE06, and η here in r²SCAN", "rows": ["O 140 (In2Zn2) 2.51 2.10 2.31 -2.08 2.48 0.94", "O 157 (In2Zn) 2.67 5.37 5.46 5.07 5.73 0.54", "Ga 40 (4 O) 2.69 16.9 -27.8 -28.0 -29.3 0.91", "O 98 (InGaZn, was InGaZn2) 2.84 -3.74 -4.85 -4.58 -5.02 0.84", "O 74 (InGa2Zn) 2.98 -1.90 -3.19 -2.99 -3.32 0.40", "O 138 (In2Zn) 3.00 5.46 5.61 5.06 5.91 0.83", "In 22 (4 O, was 5 O) 3.00 -337 -315 -311 -336 0.27", "In 6 (6 O, was 4 O) 3.13 281 -197 -194 -209 0.47", "O 112 (InGaZn) 3.19 5.48 5.22 4.82 5.45 0.90", "O 72 (GaZn2) 3.26 4.20 4.02 3.89 4.12 0.35", "O 130 (InZn3) 3.34 -2.20 -2.67 -2.49 -2.85 0.12", "Ga 39 (4 O) 3.39 17.8 18.4 18.4 19.3 0.34", "Zn 66 (4 O) 3.48 -22.7 -23.5 -23.8 -24.6 0.21", "O 139 (In2Zn) 3.65 4.34 4.05 3.76 4.28 0.21", "In 11 (5 O) 3.67 297 277 274 291 0.38", "In 3 (5 O) 3.74 341 270 266 284 0.38", "Zn 50 (5 O) 3.85 -18.4 -22.6 -22.9 -23.4 0.81"]}, "run_times": ["r²SCAN ground state, with core levels and field gradients, in VASP, 2 runs (160 to 161 atoms): 559 to 787 s each on 16 vCPUs (AMD EPYC).", "LAK ground state, with core levels and field gradients, in VASP (160 atoms): 776 s on 16 vCPUs (AMD EPYC).", "HSE06 ground state, with core levels and field gradients, in VASP (160 atoms): 3,074 s on 16 vCPUs (Intel Xeon)."]}